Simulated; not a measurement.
{"formula": "CoGaSe3", "space_group": "Pnma", "property": "band gap", "method": {"name": "HSE06, without phonons or spin–orbit coupling, but for the values that name the coupling", "program": "dft", "known_error": "In our tests on eight compounds of Cr, Fe, Co or Ni without moments, HSE06's gap was always wider than the measured one, by 0.5 to 2.3 eV, about as much as it lay above plain r²SCAN's."}, "notes": ["If this gap lies between the filled and the empty d levels of Co, HSE06 may overstate it, since in pyrite it sets such levels over 1 eV farther apart than GW does (Zhang and Jiang, 2021, Front. Chem. 9, 747972).", "HSE06's band edges were sought on its k-mesh, at points where the ground state's bands lie at or near their edges, and where its own levels pointed to a narrower gap. So a place that symmetry doesn't fix is usually taken from those bands, and is only rough.", "The change that spin–orbit coupling makes to the gap is from HSE06 made self-consistent with it.", "Coordinates of k are in the reciprocal axes of the conventional cell."], "values": {"band_gap_eV": 1.64, "gap_type": "indirect, but nearly direct", "valence_top_at": "near k = (0, 0.07, 0)", "conduction_bottom_at": "Γ", "least_direct_gap_eV": 1.66, "least_direct_gap_at": "Γ", "band_gap_with_spin_orbit_eV": 1.52, "gap_type_with_spin_orbit": "direct", "valence_top_with_spin_orbit_at": "Γ", "least_direct_gap_with_spin_orbit_eV": 1.52}, "structure": {"cell": {"a": 10.051, "b": 3.666, "c": 12.174}, "sites": [["Co", "4c", 0.0917, 0.25, 0.1047], ["Ga", "4c", 0.2599, 0.25, 0.7925], ["Se", "4c", 0.0629, 0.25, 0.9091], ["Se", "4c", 0.0885, 0.25, 0.3078], ["Se", "4c", 0.2459, 0.25, 0.597]], "relaxed_in": "r²SCAN", "starting_structure": "a calculated one from the Alexandria database"}, "ground_state": {"method": "r²SCAN", "program": "dft", "energy_above_hull_meV_per_atom": 48, "band_gap_eV": 1.07, "magnetic_order": "none"}, "notes_on_the_results": {"notes": ["At their nearest, the two edges' k-points lie 0.11 Å⁻¹ apart."]}, "run_times": {"this_property": ["HSE06 single point with band energies (20 atoms, 48 k-points, bands at 7 k-points): 58 s on 32 vCPUs (AMD EPYC).", "HSE06 single point with band energies (20 atoms, 12 k-points, bands at 7 k-points): 38 s on 16 vCPUs (AMD EPYC).", "r²SCAN+SOC single point with band energies (20 atoms, 12 k-points, with a search for the band edges over many further k-points): 30 s on 16 vCPUs (AMD EPYC).", "HSE06+SOC single point with band energies (20 atoms, 12 k-points, bands at 1 k-point): 2.6 min on 32 vCPUs (AMD EPYC).", "Together these used 2.2 vCPU-hours."]}}